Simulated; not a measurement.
{"formula": "TiPdCu", "space_group": "I4mm", "property": "relaxed structure and formation energy", "method": {"name": "r²SCAN", "program": "dft", "known_error": "On alloys and other crystals with few anions or none in our tests, it missed measured formation enthalpies by 0.05 eV per atom and volumes by 1.5% on average. Its competing phases and elements may have used one too. Put on one zero, their energies agreed within 0.13 meV per atom in nine of ten, but about one magnetic run in fifty ended in another state."}, "notes": ["A learned potential took the relaxation's first steps, and DFT finished it. No distortion of lower symmetry was looked for, except any that an order of spins or orbitals brings, so the crystal may be unstable against one.", "The hull is built from a list of measured and predicted phases of these elements, in the same method. Most of those were relaxed by a learned potential and then loosely by DFT, which in a few left the potential's cell as it was.", "In our tests the cohesive energies of 22 transition metals missed by 0.4 eV per atom on average, and a compound carries its elements' errors in proportion.", "The states at the Fermi level are averaged over about 0.1 eV."], "values": {"formation_energy_eV_per_atom": -0.443, "energy_above_hull_meV_per_atom": 13, "cohesive_energy_eV_per_atom": 4.67, "band_gap_eV": 0.0, "states_at_fermi_level_per_eV_per_atom": 0.52, "unenhanced_sommerfeld_coefficient_mJ_per_K2_per_mol_of_atoms": 1.23, "density_g_per_cm3": 8.49, "volume_Å3_per_atom": 14.2, "magnetic_order": "none", "dimensions_of_bonding": 3, "is_polar": true, "nearest_neighbours_Å": {"Ti–Cu": 2.65, "Ti–Pd": 2.66}, "neighbours": {"Ti": "5 Cu (4 at 2.65 and 1 at 2.73 Å), 5 Pd (4 at 2.66 and 1 at 2.72 Å) and 4 Ti at 3.24 Å", "Pd": "5 Ti (4 at 2.66 and 1 at 2.72 Å) and 5 Cu (4 at 2.67 and 1 at 2.68 Å)", "Cu": "5 Ti (4 at 2.65 and 1 at 2.73 Å) and 5 Pd (4 at 2.67 and 1 at 2.68 Å)"}, "shortest_distances_of_other_pairs_Å": {"Pd–Pd": 3.24, "Cu–Cu": 3.24}, "lowest_mixture_of_other_formulas": [{"formula": "Ti2Pd3Cu", "space_group": "P4mm", "share_of_atoms": 0.667, "formation_energy_eV_per_atom": -0.566, "structure_is_by_analogy": true}, {"formula": "TiCu2", "space_group": "Cmcm", "share_of_atoms": 0.333, "formation_energy_eV_per_atom": -0.129, "structure_is_from": "the Materials Project"}], "energy_above_that_mixture_meV_per_atom": -23}, "structure": {"cell": {"a": 3.236, "c": 8.136}, "sites": [["Ti", "2a", 0, 0, 0], ["Pd", "2a", 0, 0, 0.3342], ["Cu", "2a", 0, 0, 0.6641]], "relaxed_in": "r²SCAN", "before_relaxation": {"source": "a guess, made by putting other elements into another crystal's structure, and relaxing or resizing it with learned potentials", "space_group": "I4mm", "cell": {"a": 3.234, "c": 8.151}, "sites": [["Ti", "2a", 0, 0, 0], ["Pd", "2a", 0, 0, 0.3355], ["Cu", "2a", 0, 0, 0.6656]]}}, "notes_on_the_results": {"notes": ["The formation energy is relative to ω-Ti (lower in r²SCAN than its usual form), fcc Pd (ferromagnetic in r²SCAN, unlike the real metal; the moments lower it by about 10 meV per atom) and fcc Cu.", "The crystal lies 13 meV per atom above another structure of this formula, one built by analogy with a form of TiPdSi, in space group Pnma. That structure has a formation energy of −0.456 eV per atom and 14.2 Å³ per atom, and is listed with 12 atoms in its primitive cell. On its own mesh of k-points, that structure's gap is zero in r²SCAN.", "The relaxed crystal is itself among the listed phases, one built by analogy with a form of TiNiCu.", "No lower state came from starting with parallel or opposed spins."]}, "run_times": {"relaxation_and_ground_state": ["The learned potential PET-MAD, first guess at the structure, which DFT may not use (3 atoms): 12 s on 4 vCPUs (AMD EPYC).", "r²SCAN single point, 9 runs: from 7 s (3 atoms, 1,024 k-points, light settings) to 35 s (6 atoms, 512 k-points, spin-polarised, light settings) on 4 vCPUs (AMD EPYC), summing to 2.2 min.", "r²SCAN relaxation (3 atoms, 864 k-points, 5 steps): 9 s on 4 vCPUs (AMD EPYC).", "r²SCAN relaxation (3 atoms, 5,400 k-points, 5 steps): 13 s on 16 vCPUs (AMD EPYC).", "r²SCAN single point with band energies (3 atoms, 972 k-points, bands at 399 k-points): 15 s on 4 vCPUs (AMD EPYC).", "Together these used 15 vCPU-minutes."]}}